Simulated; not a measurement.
{"formula": "Bi5Nb3O15", "space_group": "Pnc2", "property": "surface energy and band edges", "of": {"face": "(1 1 0)", "terminations": ["O (out of BiO4), with O (out of Bi2O2) at 0.37 Å, O at 0.76 Å, O at 0.86 Å, BiNb at 1.26 Å, half a plane of O at 1.52 Å and BiNbO3 at 1.82 Å beneath it as cut", "half a plane of O, with O at 0.44 Å, Bi2O (out of Bi2O2) at 1.09 Å, BiO3 (out of BiO4) at 1.46 Å and Nb at 1.77 Å beneath it as cut"]}, "method": {"name": "r²SCAN+rVV10 on a slab", "program": "dft"}, "notes": ["The cut isn't flat, but goes round some atoms.", "The slab's two sides differ, so its energy and stress are their means, and any pair of numbers is in the order of the terminations.", "The slab is bare and stoichiometric. A learned potential (PET-OMat) chose its cut.", "The values leave out spin–orbit coupling.", "The remaining notes are on the crystal's structure and ground state.", "The gap in r²SCAN+rVV10 is typically 20 to 30% too narrow, by our tests."], "caution": "Some of these results are doubtful; see the notes after them.", "values": {"mean_surface_energy_J_per_m2": null, "ionisation_energy_eV": null, "electron_affinity_eV": null}, "structure": {"cell": {"a": 21.428, "b": 5.459, "c": 5.53}, "sites": [["Bi", "2a", 0, 0, 0], ["Bi", "4c", 0.257, 0.0097, 0.0581], ["Bi", "4c", 0.3765, 0.5206, 0.0155], ["Nb", "2b", 0.5, 0, 0.0751], ["Nb", "4c", 0.1093, 0.0004, 0.5808], ["O", "2a", 0, 0, 0.6177], ["O", "4c", 0.0904, 0.771, 0.8681], ["O", "4c", 0.0885, 0.2445, 0.853], ["O", "4c", 0.1919, 0.0082, 0.5864], ["O", "4c", 0.3063, 0.7496, 0.3251], ["O", "4c", 0.3084, 0.2444, 0.3134], ["O", "4c", 0.4117, 0.5922, 0.6356], ["O", "4c", 0.4804, 0.2458, 0.3635]], "relaxed_in": "r²SCAN+rVV10", "starting_structure": "a calculated one from the Materials Project", "slab": {"atoms": 138, "thickness_A": 15.9, "surface_cell": {"a": 5.53, "b": 22.11, "gamma": 90.0}}}, "ground_state": {"method": "r²SCAN+rVV10", "program": "dft", "energy_above_hull_meV_per_atom": 14, "magnetic_order": "none"}, "notes_on_the_results": {"notes": ["As cut, the slab has an electric field inside, from a polar cut or from charge that passes between its sides, and it wasn't relaxed. Another termination of this face needn't have one. Such a field tilts a slab's levels, and makes its energy depend on its thickness. So its figures are unreliable, and none is given as a value.", "The cut breaks 11.4 Bi–O (2.19 to 2.67 Å) and 4.9 Nb–O (2.06 to 2.13 Å) bonds per nm², besides 4.9 Bi–O (2.79 to 2.98 Å) contacts, for the two new faces together."], "on_the_method": {"known_error": "None applies, since it gives no value."}}, "run_times": {"this_property": ["The learned potential PET-OMat, first guess at the structure, which DFT may not use (46 atoms): 10 s on 4 vCPUs (AMD EPYC).", "The learned potential PET-OMat, screening and relaxations of candidate slabs, 6 runs: from 11 s (at most 128 atoms) to 16 min (at most 200 atoms, 10 faces) on 16 vCPUs, summing to 38 min.", "r²SCAN+rVV10 single point, 19 runs: from 16 s (46 atoms, 20 k-points) to 11 min (138 atoms, 30 k-points, cell with vacuum) on 16 vCPUs (AMD EPYC), summing to 53 min.", "r²SCAN+rVV10 single point, 2 runs (276 atoms, 21 k-points, cell with vacuum): 28 to 32 min each on 32 vCPUs (Intel Xeon).", "r²SCAN+rVV10 relaxation in a fixed cell, 4 runs (cell with vacuum): from 63 s (92 atoms, 3 k-points, 9 steps) to 6.3 min (184 atoms, 6 k-points, 12 steps) on 16 vCPUs, summing to 12 min.", "r²SCAN+rVV10 single point with band energies, 4 runs: from 14 s (46 atoms, 18 k-points, bands at 1 k-point) to 7.4 min (184 atoms, 8 k-points, bands at 22 k-points, cell with vacuum) on 16 vCPUs (AMD EPYC), summing to 11 min.", "HSE06 single point with band energies (46 atoms, 18 k-points, bands at 2 k-points): 99 s on 32 vCPUs (Intel Xeon).", "HSE06 single point (92 atoms, 6 k-points, cell with vacuum): 42 min on 32 vCPUs (AMD EPYC).", "HSE06 single point (92 atoms, 3 k-points, cell with vacuum): 71 min on 16 vCPUs (AMD EPYC).", "Together these used 105 vCPU-hours.", "These runs were for 6 cuts of its faces together."]}}